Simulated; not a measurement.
{"formula": "Eu2BN2Cl", "space_group": "R-3m", "property": "optical response and colour of a metal", "method": {"name": "r²SCAN", "program": "dft", "known_error": "In our tests on 21 metals, its reflectance near 633 nm missed the measured one by 4 percentage points in the median, but by 19 to 28 in copper, TiN and AuAl₂, and in an earlier test by 38 in VN."}, "notes": ["The spectrum is that of independent particles, without local fields or spin–orbit coupling. The free electrons' damping isn't calculated, but taken as 0.1 eV. The transitions between bands are smeared by 0.1 eV, and their lifetimes, which would smooth peaks and dips, are left out.", "A reflectance is a flat surface's at normal incidence, and the colour is that of its mirror reflection in daylight. They and ε are means over polarisations. The film is free-standing and has that mean ε, and the sunlight is AM1.5G. The sphere is far smaller than the wavelength, and a value for a range is a mean over photon energy. The dip is the lowest clear local minimum from 390 to 750 nm, and its place is only rough.", "These are the figures of the magnetic order that is given, and can change much with that order. The plasma energy and colour can be far off if the moments are false. r²SCAN misplaces the f levels of Eu, so the transitions from or to them are unreliable.", "The remaining notes are on the crystal's structure and ground state.", "r²SCAN can make the volume of a compound of divalent Eu 5% too small.", "r²SCAN can choose the wrong magnetic order in a metal."], "caution": "Some of these results are doubtful; see the notes after them.", "values": {"unscreened_plasma_energy_of_free_electrons_eV": null, "polarisation_of_plasmon_and_onset": "none, as they are those of the mean ε", "lowest_plasmon_eV": null, "interband_onset_eV": 0.93, "reflectance_percent": {"450 nm": 11, "550 nm": 13, "633 nm": 18, "650 nm": 18}, "permittivity_at_633_nm": {"ε1": 3.5, "ε2": 3.3}, "dip_in_reflectance": {"wavelength_nm": 410, "reflectance_percent": 9}, "interband_ε2": {"0.5 eV": 0.42, "0.75 eV": 0.75, "1 eV": 1.5, "1.25 eV": 4.0, "1.5 eV": 4.2, "2 eV": 3.3, "3 eV": 1.1, "5 eV": 2.4}, "colour_CIELAB": {"L*": 44, "a*": 7, "b*": 9, "C*": 11}, "sunlight_absorbed_by_an_opaque_piece_percent": 82, "daylight_through_a_10_nm_film_percent": 77, "width_of_hyperbolic_range_eV": 0.0, "absorption_of_a_small_sphere_in_water_um2_per_um3": {"400 to 700 nm": 10, "700 to 1350 nm": 5.3}, "mean_interband_ε2_from_800_to_2500_nm": 2.2}, "structure": {"cell": {"a": 3.988, "c": 25.759}, "sites": [["Eu", "6c", 0, 0, 0.2475], ["B", "3a", 0, 0, 0], ["N", "6c", 0, 0, 0.0521], ["Cl", "3b", 0, 0, 0.5]], "relaxed_in": "r²SCAN", "starting_structure": "a calculated one, made by putting other elements into a structure from the Materials Project or the Crystallography Open Database and relaxing it with the learned potential PET-OMat"}, "ground_state": {"method": "r²SCAN", "program": "dft", "energy_above_hull_meV_per_atom": 0, "magnetic_order": "ferromagnetic", "kind_of_order_is_decided_in_this_method": false}, "notes_on_the_results": {"notes": ["In this method it is a semimetal, whose few free carriers depend on how the Fermi level is smeared. Their plasma energy comes out about 0.2 eV (0.2 across c and 0.1 along c), which is too rough to count as a value, and the plasmon gets none either.", "Up to 8 eV, the mean ε₂ of the transitions between bands has a local peak of 4.0 at 1.4 eV. It first reaches 1 at 0.93 eV.", "At 633 nm, depending on the polarisation, it reflects 19% across c and 15% along c, a contrast of 4 points.", "Between 0.5 and 5 eV, a small sphere of it in water absorbs with its most prominent peak at 2.16 eV, where its cross-section for each volume is 14 μm² per μm³ and ε is 2.5 + 3.2i for the polarisation that absorbs most. The sphere's plasmon needs ε₁ near −3.5 and a small ε₂.", "The remaining notes are on the crystal's structure and ground state.", "The magnetic order is undecided, since the lowest states are too close to rank with confidence.", "r²SCAN puts europium's filled 4f states too high, which often closes a gap, and then makes its magnetic order unreliable. In that functional the crystal's electrons nearly fill whole bands, so the real one may well be a semiconductor."]}, "run_times": {"this_property": ["r²SCAN single point with independent-particle optics (6 atoms, 800 k-points, 94 bands, k·p interpolation between the k-points, spin-polarised): 2.6 min on 4 vCPUs (Intel Xeon)."]}}